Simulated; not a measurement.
{"formula": "ZrTi5Zn6", "space_group": "Immm", "property": "magnetic ground state among collinear orders", "method": {"name": "r²SCAN", "program": "dft", "known_error": "On metals with no moment on V to Ni or in an f shell in our tests, it told rightly whether a magnet has a net moment or is an antiferromagnet in 4 of 7, gave moments to 7 of 18 that have no magnetic order, and made weak magnets' moments several times too large. Its competing phases and elements may have used any of our builds. Put on one zero, their energies agreed within 0.13 meV per atom in nine of ten, but about one magnetic run in fifty ended in another state."}, "notes": ["The moments are spins alone, and a site's is that within a sphere whose radius is about 0.4 of its atom's shortest bond.", "A label such as Ti2 counts that element's sites, in the structure's order."], "caution": "Some of these results are doubtful; see the notes after them.", "values": {"magnetic_order": "antiferromagnetic", "kind_of_order_is_decided_in_this_method": true, "net_moment_μB_per_formula_unit": 0.0, "site_moments_μB": {"Ti2": [0.2, -0.2], "Ti3": [0.6, -0.6]}, "list_of_orders": [{"order": "the ground state's order (spins opposed in all of the Ti3–Ti3 pairs at 4.36 Å)", "energy_meV_per_magnetic_atom": -2.5}, {"order": "spins opposed in none of the Ti3–Ti3 pairs at 4.36 Å and half of the Ti1–Ti3 pairs at 4.44 Å (0.3 μB on Ti)", "energy_meV_per_magnetic_atom": -0.5}, {"order": "no moments", "energy_meV_per_magnetic_atom": 0}]}, "structure": {"cell": {"a": 4.466, "b": 6.358, "c": 13.355}, "sites": [["Zr", "2a", 0, 0, 0], ["Ti", "2d", 0.5, 0, 0.5], ["Ti", "4i", 0, 0, 0.3289], ["Ti", "4j", 0.5, 0, 0.1611], ["Zn", "4h", 0, 0.2268, 0.5], ["Zn", "8l", 0, 0.2616, 0.1708]], "relaxed_in": "r²SCAN", "starting_structure": "a calculated one from the Alexandria database"}, "ground_state": {"method": "r²SCAN", "program": "dft", "energy_above_hull_meV_per_atom": 38}, "notes_on_the_results": {"notes": ["By their coarse meshes of k-points, the list's energies can be several meV off.", "Spins are opposed in all of the Ti3–Ti3 pairs at 4.30 Å and in none at 4.47 Å. The spins form alternating (001) layers, 2.4 to 4.3 Å apart. Only some starts reach its moments, and DFT often gives such a metal moments that the real one lacks, so this one's may not be real.", "This is the lowest state found from 13 collinear starts. The list's distances and energies, per magnetic atom, are from rougher runs with fewer k-points, on the structure relaxed from parallel spins. With the two compared states relaxed and with the full k-points, this state lies 4.6 meV per magnetic atom below the state without moments. The atoms that count as magnetic here are 2/5 of the Ti."]}}